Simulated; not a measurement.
{"material": "BiInO₃/KNb₀.₇₅Sb₀.₂₅O₃ on BiInO₃(001)", "family": "junctions of perovskite oxides", "design": {"substrate": "BiInO3", "face": "001", "first": "BiInO3", "second": "KNb0.75Sb0.25O3"}, "junction": "BiInO₃/KNb₀.₇₅Sb₀.₂₅O₃ on BiInO₃(001)", "structure": "perovskite", "substrate": "BiInO₃", "face": "(001)", "method": {"program": "dft", "version": "0.2.0 for most permittivities and relaxations of superlattices", "settings": "PAW at 520 eV. Each layer is relaxed in r²SCAN as a strained bulk crystal. Its band edges are those of a dielectric-dependent hybrid, which is PBE0 with its share of exact exchange set once to the inverse of the layer's electronic permittivity in r²SCAN. r²SCAN adds the shifts from a finer k-mesh and from spin–orbit coupling. The potentials at the atoms of an r²SCAN superlattice line up the two layers, whose middles are held while the interfaces relax, and the barriers are the mean of its two interfaces'."}, "check_against_measurements": {"summary": "The barrier for holes was compared with five measured junctions (Schafranek et al., 2011; Treske et al., 2015; Baniecki et al., 2017; Kim et al., 2019; Hoffmann et al., 2026), which are too few for a verdict. Two of the five are photoemission values that their authors think 0.3 and 0.4 eV too small, and two more junctions were left out since laboratories disagree. Its mean error was 0.58 eV in a value, more than the measured values' mean size of 0.34 eV, and 0.43 eV in a change between two junctions, which beats predicting no change (0.73 eV) only through one of the five. Two barriers calculated as 1.1 eV were measured as 0.16 and 0.30 eV, and one calculated as −0.54 eV as 0.15 eV. HSE06, which hadn't been chosen beforehand, did better on the same five, with 0.37 eV in a value and 0.16 eV in a change. The barrier for electrons did worse than predicting no change, with a mean error of 1.2 eV on six junctions, whose values were derived from valence offsets and gaps, or from tunnelling fits that their authors call underestimates (Kim et al., 2017 and 2019; Cho et al., 2021). Alloys and the gaps are unchecked.", "properties": {"barrier for holes": {"bar": "missed, with too few cases, an error in a change of 0.43 eV, against a bar of 0.35 and 0.73 for predicting no change, and an error in a value of 0.58 eV, against a bar of 0.17", "least_change_taken_as_resolved": "0.75 eV"}}, "failed": {"barrier for electrons": "an error in a change of 0.83 eV, against a bar of 0.13 and 0.27 for predicting no change"}}, "warnings": "An alloy is one small ordered cell, the interfaces are undoped, and the atoms don't vibrate. Whether a layer could be grown, or would relax its strain, separate or take another structure, is untested. Each bulk layer keeps a centre of inversion, so a ferroelectric is calculated unpolarised. The superlattice's free planes can polarise. In five junctions with a titanate, barring their moves in the plane changed the r²SCAN line-up by up to 0.05 eV. Relaxed in the DFT code's r²SCAN, eleven alloys' lattice constants lay from 0.1% below to 0.8% above the interpolated ones, so an alloy's strains can be out by that much. Two B cations in equal amounts are in rock-salt order, whose gap may be far from a random alloy's. The layers share an AO plane at one interface and a BO₂ plane at the other, and the barriers are the mean of the two. Those planes leave no charge even where the cations' valences differ, so any electron gas is left out.", "definitions": "The barrier for electrons is the second layer's conduction edge less the first's, and that for holes is the first's valence edge less the second's. Of the four methods, the last is the result, and the only one that the check against measurements speaks of. The substrate only sets the lattice in the plane. Strain is positive under tension, against a lattice that in an alloy is interpolated linearly between calculated ones.", "barriers_from_the_first_layer_into_the_second_eV": {"r²SCAN": {"electrons": -1.264, "holes": 0.094}, "HSE06": {"electrons": -1.282, "holes": 0.31}, "dielectric-dependent hybrid": {"electrons": -1.178, "holes": 0.342}, "that hybrid with spin–orbit coupling": {"electrons": -0.78, "holes": 0.317}}, "calculated_alignment": "staggered (type II)", "layers": [{"material": "BiInO₃", "is_an_ordered_model_of_an_alloy": false, "strains_along_the_cell_vectors_in_the_plane_percent": [0.0, 0.0], "principal_strains_in_the_plane_percent": [0.0, 0.0], "strain_along_the_growth_percent": -0.2, "mean_bonds_A": {"In–O": 2.182}, "mean_B_O_B_angles_degrees": {"in the plane": 140.2, "across the plane": 137.7}, "electronic_permittivity_r2scan": 5.78, "share_of_exact_exchange": 0.173, "orbitals_of_the_edges_r2scan": {"valence": {"O 2p": 0.772, "In 4d": 0.006, "Bi 6s": 0.2, "Bi 6p": 0.021}, "conduction": {"O 2s": 0.158, "O 2p": 0.066, "In 5s": 0.282, "In 5p": 0.054, "Bi 6s": 0.019, "Bi 6p": 0.42}}, "gap_eV": {"r²SCAN": 3.014, "HSE06": 3.686, "dielectric-dependent hybrid": 3.809, "that hybrid with spin–orbit coupling": 3.432}, "structure_before_relaxing_A": {"symbols": ["O", "O", "O", "O", "O", "O", "O", "O", "O", "O", "O", "O", "In", "In", "In", "In", "Bi", "Bi", "Bi", "Bi"], "cell": [[5.792, 0.0, 0.0], [0.0, 5.792, 0.0], [0.0, 0.0, 8.191]], "positions": [[1.3032, 1.5928, -0.204778], [4.1992, 1.3032, 0.204778], [1.5928, 4.4888, -0.204778], [4.4888, 4.1992, 0.204778], [0.289596, 0.0, 2.04775], [2.606404, 2.896, 2.04775], [1.3032, 1.5928, 4.300278], [4.1992, 1.3032, 3.890722], [1.5928, 4.4888, 4.300278], [4.4888, 4.1992, 3.890722], [-0.289596, 0.0, 6.14325], [3.185596, 2.896, 6.14325], [0.0, 0.0, 0.0], [2.896, 2.896, 0.0], [0.0, 0.0, 4.0955], [2.896, 2.896, 4.0955], [2.896, 0.0, 2.04775], [0.0, 2.896, 2.04775], [2.896, 0.0, 6.14325], [0.0, 2.896, 6.14325]]}, "structure_after_relaxing_A": {"symbols": ["O", "O", "O", "O", "O", "O", "O", "O", "O", "O", "O", "O", "In", "In", "In", "In", "Bi", "Bi", "Bi", "Bi"], "cell": [[5.792, 0.0, 0.0], [0.0, 5.792, 0.0], [0.0, 0.0, 8.174928]], "positions": [[1.026918, 1.819899, 7.691001], [3.922918, 1.076101, 0.483927], [1.869082, 4.715899, 7.691001], [4.765082, 3.972101, 0.483927], [0.757773, 0.227139, 2.043732], [2.138227, 3.123139, 2.043732], [1.026918, 1.819899, 4.571391], [3.922918, 1.076101, 3.603537], [1.869082, 4.715899, 4.571391], [4.765082, 3.972101, 3.603537], [5.034227, -0.227139, 6.131196], [3.653773, 2.668861, 6.131196], [-0.0, 0.0, -0.0], [2.896, 2.896, -0.0], [0.0, 0.0, 4.087464], [2.896, 2.896, 4.087464], [2.942286, -0.217598, 2.043732], [-0.046286, 2.678402, 2.043732], [2.849714, 0.217598, 6.131196], [0.046286, 3.113598, 6.131196]]}}, {"material": "KNb₀.₇₅Sb₀.₂₅O₃", "is_an_ordered_model_of_an_alloy": true, "strains_along_the_cell_vectors_in_the_plane_percent": [2.7, 2.7], "principal_strains_in_the_plane_percent": [2.7, 2.7], "strain_along_the_growth_percent": -0.98, "mean_bonds_A": {"Nb–O": 2.022, "Sb–O": 2.026}, "mean_B_O_B_angles_degrees": {"in the plane": 180.0, "across the plane": 180.0}, "electronic_permittivity_r2scan": 5.22, "share_of_exact_exchange": 0.192, "orbitals_of_the_edges_r2scan": {"valence": {"O 2p": 1.0}, "conduction": {"Nb 4d": 1.0}}, "gap_eV": {"r²SCAN": 1.844, "HSE06": 2.714, "dielectric-dependent hybrid": 2.973, "that hybrid with spin–orbit coupling": 2.969}, "structure_before_relaxing_A": {"symbols": ["O", "O", "O", "O", "O", "O", "O", "O", "O", "O", "O", "O", "Nb", "Nb", "Nb", "Sb", "K", "K", "K", "K"], "cell": [[5.792, 0.0, 0.0], [0.0, 5.792, 0.0], [0.0, 0.0, 7.849744]], "positions": [[1.3032, 1.5928, -0.196248], [4.1992, 1.3032, 0.196248], [1.5928, 4.4888, -0.196248], [4.4888, 4.1992, 0.196248], [0.289594, 0.0, 1.962436], [2.606406, 2.896, 1.962436], [1.3032, 1.5928, 4.121119], [4.1992, 1.3032, 3.728624], [1.5928, 4.4888, 4.121119], [4.4888, 4.1992, 3.728624], [-0.289594, 0.0, 5.887308], [3.185594, 2.896, 5.887308], [0.0, 0.0, 0.0], [2.896, 2.896, 0.0], [0.0, 0.0, 3.924872], [2.896, 2.896, 3.924872], [2.896, 0.0, 1.962436], [0.0, 2.896, 1.962436], [2.896, 0.0, 5.887308], [0.0, 2.896, 5.887308]]}, "structure_after_relaxing_A": {"symbols": ["O", "O", "O", "O", "O", "O", "O", "O", "O", "O", "O", "O", "Nb", "Nb", "Nb", "Sb", "K", "K", "K", "K"], "cell": [[5.792, 0.0, 0.0], [0.0, 5.792, 0.0], [-3e-06, -7e-06, 7.897852]], "positions": [[1.448144, 1.448147, 7.897855], [4.343858, 1.448126, 0.0], [1.448139, 4.343867, 7.897852], [4.343853, 4.343846, -2e-06], [-3e-06, -4e-06, 1.974544], [2.895998, 2.895992, 1.972708], [1.445502, 1.445491, 3.948926], [4.346501, 1.445505, 3.948924], [1.445496, 4.346488, 3.948928], [4.346494, 4.346502, 3.948926], [5.791999, -4e-06, 5.923308], [2.895999, 2.896, 5.925144], [-0.0, -0.0, -0.0], [2.896, 2.896, -0.0], [-2e-06, -4e-06, 3.948926], [2.895998, 2.895996, 3.948926], [2.895998, -0.0, 1.96951], [0.0, 2.895996, 1.969527], [2.895999, -7e-06, 5.928343], [-3e-06, 2.895996, 5.928325]]}}], "superlattice": {"thicknesses_A": {"BiInO₃": 22.5, "KNb₀.₇₅Sb₀.₂₅O₃": 25.7}, "atoms_held": [1, 3, 6, 8, 11, 14, 17, 20, 23, 26, 29, 31, 34, 36, 39, 42, 45, 48, 51, 53, 56, 59, 63, 66, 70, 73, 76, 79, 82, 85, 89, 92, 95, 98, 102, 105, 108, 111, 115, 118], "structure_before_relaxing_A": {"symbols": ["O", "O", "O", "O", "O", "O", "O", "O", "O", "O", "O", "O", "O", "O", "O", "O", "O", "O", "O", "O", "O", "O", "O", "O", "O", "O", "O", "O", "O", "O", "O", "O", "O", "In", "In", "In", "In", "In", "In", "In", "In", "In", "In", "In", "Bi", "Bi", "Bi", "Bi", "Bi", "Bi", "Bi", "Bi", "Bi", "Bi", "Bi", "O", "O", "O", "O", "O", "O", "O", "O", "O", "O", "O", "O", "O", "O", "O", "O", "O", "O", "O", "O", "O", "O", "O", "O", "O", "O", "O", "O", "O", "O", "O", "O", "O", "O", "O", "O", "O", "O", "O", "Nb", "Nb", "Nb", "Nb", "Nb", "Nb", "Nb", "Nb", "Nb", "Nb", "Sb", "Sb", "Sb", "K", "K", "K", "K", "K", "K", "K", "K", "K", "K", "K", "K", "K"], "cell": [[5.792, 0.0, 0.0], [0.0, 5.792, 0.0], [-1e-05, -2.3e-05, 48.149071]], "positions": [[1.026908, 1.819876, 47.665144], [1.026918, 1.819899, 7.691001], [1.026918, 1.819899, 15.865929], [3.922918, 1.076101, 8.658855], [3.922918, 1.076101, 16.833783], [1.869072, 4.715876, 47.665144], [1.869082, 4.715899, 7.691001], [1.869082, 4.715899, 15.865929], [4.765082, 3.972101, 8.658855], [4.765082, 3.972101, 16.833783], [0.757773, 0.227139, 2.043732], [0.757773, 0.227139, 10.21866], [0.757773, 0.227139, 18.393588], [2.138227, 3.123139, 2.043732], [2.138227, 3.123139, 10.21866], [2.138227, 3.123139, 18.393588], [1.026918, 1.819899, 4.571391], [1.026918, 1.819899, 12.746319], [1.026918, 1.819899, 20.921247], [3.922918, 1.076101, 3.603537], [3.922918, 1.076101, 11.778465], [3.922918, 1.076101, 19.953393], [1.869082, 4.715899, 4.571391], [1.869082, 4.715899, 12.746319], [1.869082, 4.715899, 20.921247], [4.765082, 3.972101, 3.603537], [4.765082, 3.972101, 11.778465], [4.765082, 3.972101, 19.953393], [5.034227, 5.564861, 6.131196], [5.034227, 5.564861, 14.306124], [3.653773, 2.668861, 6.131196], [3.653773, 2.668861, 14.306124], [3.653773, 2.668861, 22.481052], [0.0, -0.0, -0.0], [0.0, -0.0, 8.174928], [0.0, -0.0, 16.349856], [2.896, 2.896, 8.174928], [2.896, 2.896, 16.349856], [0.0, -0.0, 4.087464], [0.0, -0.0, 12.262392], [0.0, -0.0, 20.43732], [2.896, 2.896, 4.087464], [2.896, 2.896, 12.262392], [2.896, 2.896, 20.43732], [2.942286, 5.574402, 2.043732], [2.942286, 5.574402, 10.21866], [2.942286, 5.574402, 18.393588], [5.745714, 2.678402, 2.043732], [5.745714, 2.678402, 10.21866], [5.745714, 2.678402, 18.393588], [2.849714, 0.217598, 6.131196], [2.849714, 0.217598, 14.306124], [0.046286, 3.113598, 6.131196], [0.046286, 3.113598, 14.306124], [0.046286, 3.113598, 22.481052], [1.448146, 1.448152, 24.455518], [1.448143, 1.448145, 32.35337], [1.44814, 1.448138, 40.251222], [4.343857, 1.448124, 24.455515], [4.343854, 1.448117, 32.353367], [4.343851, 1.44811, 40.251219], [4.343858, 1.448126, -0.0], [1.448141, 4.343872, 24.455515], [1.448138, 4.343865, 32.353367], [1.448135, 4.343858, 40.251219], [4.343852, 4.343844, 24.455513], [4.343849, 4.343837, 32.353365], [4.343846, 4.34383, 40.251217], [4.343853, 4.343846, -2e-06], [-4e-06, -6e-06, 26.430059], [-7e-06, -1.3e-05, 34.327911], [5.79199, -2e-05, 42.225763], [2.895997, 2.89599, 26.428223], [2.895994, 2.895983, 34.326075], [2.895991, 2.895976, 42.223927], [1.445501, 1.445489, 28.404441], [1.445498, 1.445482, 36.302293], [1.445495, 1.445475, 44.200145], [4.3465, 1.445503, 28.404439], [4.346497, 1.445496, 36.302291], [4.346494, 1.445489, 44.200143], [1.445495, 4.346486, 28.404443], [1.445492, 4.346479, 36.302295], [1.445489, 4.346472, 44.200147], [4.346493, 4.3465, 28.404441], [4.34649, 4.346493, 36.302293], [4.346487, 4.346486, 44.200145], [1e-06, 1e-06, 22.480971], [-2e-06, -6e-06, 30.378823], [-5e-06, -1.3e-05, 38.276675], [-8e-06, -2e-05, 46.174527], [2.895998, 2.895998, 30.380659], [2.895995, 2.895991, 38.278511], [2.895992, 2.895984, 46.176363], [-1e-06, -2e-06, 24.455515], [-4e-06, -9e-06, 32.353367], [-7e-06, -1.6e-05, 40.251219], [2.895999, 2.895998, 24.455515], [2.895996, 2.895991, 32.353367], [2.895993, 2.895984, 40.251219], [2.896, 2.896, -0.0], [-3e-06, -6e-06, 28.404441], [-6e-06, -1.3e-05, 36.302293], [-9e-06, -2e-05, 44.200145], [2.895997, 2.895994, 28.404441], [2.895994, 2.895987, 36.302293], [2.895991, 2.89598, 44.200145], [2.895997, -2e-06, 26.425025], [2.895994, -9e-06, 34.322877], [2.895991, -1.6e-05, 42.220729], [-1e-06, 2.895994, 26.425042], [-4e-06, 2.895987, 34.322894], [-7e-06, 2.89598, 42.220746], [2.896001, -2e-06, 22.486006], [2.895998, -9e-06, 30.383858], [2.895995, -1.6e-05, 38.28171], [2.895992, 5.791977, 46.179562], [-4e-06, 2.895994, 30.38384], [-7e-06, 2.895987, 38.281692], [-1e-05, 2.89598, 46.179544]]}, "structure_after_relaxing_A": {"symbols": ["O", "O", "O", "O", "O", "O", "O", "O", "O", "O", "O", "O", "O", "O", "O", "O", "O", "O", "O", "O", "O", "O", "O", "O", "O", "O", "O", "O", "O", "O", "O", "O", "O", "In", "In", "In", "In", "In", "In", "In", "In", "In", "In", "In", "Bi", "Bi", "Bi", "Bi", "Bi", "Bi", "Bi", "Bi", "Bi", "Bi", "Bi", "O", "O", "O", "O", "O", "O", "O", "O", "O", "O", "O", "O", "O", "O", "O", "O", "O", "O", "O", "O", "O", "O", "O", "O", "O", "O", "O", "O", "O", "O", "O", "O", "O", "O", "O", "O", "O", "O", "O", "Nb", "Nb", "Nb", "Nb", "Nb", "Nb", "Nb", "Nb", "Nb", "Nb", "Sb", "Sb", "Sb", "K", "K", "K", "K", "K", "K", "K", "K", "K", "K", "K", "K", "K"], "cell": [[5.792, 0.0, 0.0], [0.0, 5.792, 0.0], [-1e-05, -2.3e-05, 48.149071]], "positions": [[1.348077, 1.74318, 48.063358], [1.026918, 1.819899, 7.691001], [0.978728, 1.864239, 15.876009], [3.922918, 1.076101, 8.658855], [3.845813, 1.06245, 16.718749], [1.896556, 4.616266, 48.128349], [1.869082, 4.715899, 7.691001], [1.815235, 4.724901, 15.857309], [4.765082, 3.972101, 8.658855], [4.543882, 4.176973, 17.002311], [0.662306, 0.147453, 2.081553], [0.757773, 0.227139, 10.21866], [0.691148, 0.327004, 18.330316], [2.448253, 3.16606, 2.048945], [2.138227, 3.123139, 10.21866], [2.236228, 3.094214, 18.375925], [1.145494, 1.778053, 4.648485], [1.026918, 1.819899, 12.746319], [1.015078, 1.859362, 20.571939], [4.218539, 1.305544, 3.442344], [3.922918, 1.076101, 11.778465], [4.05424, 1.078931, 19.849336], [1.965672, 4.772619, 4.4879], [1.869082, 4.715899, 12.746319], [1.618534, 4.456061, 20.897314], [4.795622, 3.967101, 3.708674], [4.765082, 3.972101, 11.778465], [4.798611, 3.896747, 20.343865], [5.046139, 5.575955, 6.138759], [5.034227, 5.564861, 14.306124], [3.680049, 2.64575, 6.16421], [3.653773, 2.668861, 14.306124], [2.920754, 2.749144, 22.58313], [0.019225, -0.04535, 0.037574], [0.0, 0.0, 8.174928], [-0.029896, 0.010029, 16.328103], [2.896, 2.896, 8.174928], [2.898535, 2.922547, 16.337808], [0.010564, 0.004728, 4.106725], [0.0, -0.0, 12.262392], [0.028179, 0.007388, 20.416768], [2.928826, 2.876256, 4.128344], [2.896, 2.896, 12.262392], [2.970849, 2.827233, 20.420492], [2.787135, 5.398418, 1.948739], [2.942286, 5.574402, 10.21866], [3.007398, 5.572645, 18.257771], [5.524438, 2.630681, 2.081597], [5.745714, 2.678402, 10.21866], [5.915004, 2.582025, 18.564323], [2.83995, 0.213139, 6.158539], [2.849714, 0.217598, 14.306124], [0.048282, 3.105453, 6.112756], [0.046286, 3.113598, 14.306124], [0.358671, 3.32893, 22.23886], [1.403322, 1.386146, 24.464234], [1.448143, 1.448145, 32.35337], [1.483785, 1.490655, 40.243627], [4.361136, 1.410488, 24.554517], [4.343854, 1.448117, 32.353367], [4.31423, 1.492545, 40.255761], [4.147433, 1.426192, 0.408767], [1.458172, 4.262365, 24.378231], [1.448138, 4.343865, 32.353367], [1.421817, 4.384565, 40.24716], [4.307767, 4.290814, 24.543012], [4.343849, 4.343837, 32.353365], [4.378025, 4.386904, 40.260731], [4.532657, 4.089525, 48.656621], [0.028554, -0.075609, 26.450187], [-7e-06, -1.3e-05, 34.327911], [5.822602, 0.046758, 42.221645], [2.843904, 2.859049, 26.468812], [2.895994, 2.895983, 34.326075], [2.880582, 2.932389, 42.212177], [1.433109, 1.425945, 28.433879], [1.445498, 1.445482, 36.302293], [1.475833, 1.479261, 44.240956], [4.349054, 1.427016, 28.407263], [4.346497, 1.445496, 36.302291], [4.351213, 1.474011, 44.161318], [1.444898, 4.33463, 28.445685], [1.445492, 4.346479, 36.302295], [1.470565, 4.351839, 44.226075], [4.338886, 4.330001, 28.421538], [4.34649, 4.346493, 36.302293], [4.355554, 4.35379, 44.142985], [-0.165106, -0.201522, 22.576167], [-0.008679, -0.010291, 30.387334], [-5e-06, -1.3e-05, 38.276675], [-0.092993, -0.007974, 46.10967], [2.898687, 2.877074, 30.388817], [2.895995, 2.895991, 38.278511], [3.047949, 2.931173, 46.191183], [-0.009584, 0.19414, 24.501287], [-4e-06, -9e-06, 32.353367], [0.005235, -0.187849, 40.25799], [2.950703, 3.04292, 24.480957], [2.895996, 2.895991, 32.353367], [2.897509, 2.711073, 40.244307], [2.815158, 2.849516, -0.031741], [0.005783, 0.000119, 28.425137], [-6e-06, -1.3e-05, 36.302293], [-0.010854, -0.004269, 44.213721], [2.896542, 2.892923, 28.42209], [2.895994, 2.895987, 36.302293], [2.906494, 2.903774, 44.170621], [2.885104, 0.019453, 26.486879], [2.895994, -9e-06, 34.322877], [2.89365, -0.036475, 42.224263], [0.018032, 2.944763, 26.478887], [-4e-06, 2.895987, 34.322894], [0.01258, 2.844525, 42.225306], [2.958983, 0.101167, 22.549379], [2.897829, -0.00664, 30.397324], [2.895995, -1.6e-05, 38.28171], [2.914475, 5.833011, 46.074885], [-0.002263, 2.894686, 30.396593], [-7e-06, 2.895987, 38.281692], [5.779664, 2.916034, 46.104459]]}}, "run_times": ["r²SCAN relaxation of a strained layer in the DFT code, 4 runs (20 atoms): 47 to 56 s each on 16 vCPUs (AMD EPYC, Intel Xeon).", "r²SCAN bands and permittivity of a strained layer in the DFT code, 2 runs (20 atoms): 75 to 115 s each on 16 vCPUs (Intel Xeon).", "r²SCAN, HSE06, dielectric-dependent hybrid and spin–orbit levels of a strained layer in the DFT code, 2 runs (20 atoms): 123 to 171 s each on 16 vCPUs (AMD EPYC, Intel Xeon).", "r²SCAN relaxation of the superlattice (120 atoms): 353 s on 16 vCPUs (Intel Xeon)."]}